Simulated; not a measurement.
{"formula": "PbO", "space_group": "Pbcm", "property": "point defect", "of": {"defect": "Li on Pb's site"}, "method": {"name": "r²SCAN+rVV10 supercell at one k-point, searched from several starting structures in PBEsol, corrected for its size, and set against HSE06's band edges", "program": "VASP 6.6.1, with our DFT code for the band edges and the permittivity, and pydefect 0.10.1 for the correction", "known_error": "Twenty-four acceptors' levels were 0.26 eV from measured ones on average, and mostly too deep, and localised holes were up to 0.8 eV too deep; formation energies were 0.5 eV off for Schottky and Frenkel pairs, nearly all in halides, and a like calculation of neutral oxygen vacancies was 0.8 eV off."}, "notes": ["Charges from +3 to −1 were calculated, in a supercell of 64 atoms whose images lie 11.1 Å apart. There, at one mean-value k-point, away from Γ, VASP relaxed 17 defect structures with PBEsol, and then, with r²SCAN+rVV10, the best at each charge that the defect held. A relaxation stops, often at its first step in the second functional, once it is predicted to gain under 4 meV more in the first or 8 meV in the second, and that gain is counted. One that runs out of steps may have up to 50 meV left. The size correction (after Kumagai and Oba) uses a static permittivity of 9 to over 200 by axis.", "Only the nearest neighbours are listed, so longer bonds may be left out. In such a compound of Pb, HSE06's gap may be too wide as well as too narrow, and the levels' depths err with it. The edges' error also passes into the formation energies of charged states, and of those with a shallow or localised carrier.", "The remaining notes are on the crystal's structure and ground state.", "The crystal's relaxation began in space group Pca2_1 with 8 atoms in the primitive cell, and ended within 0.03 Å of the higher symmetry of space group Pbcm.", "The gap in r²SCAN+rVV10 is typically 20 to 30% too narrow, by our tests.", "With spin–orbit coupling a gap in r²SCAN+rVV10 is usually too narrow, so it needn't be nearer the real one than the gap without."], "caution": "Some of these results are doubtful; see the notes after them.", "structure": {"cell": {"a": 5.93, "b": 5.508, "c": 4.706}, "sites": [["Pb", "4d", 0.2298, 0.0109, 0.25], ["O", "4d", 0.1329, 0.407, 0.25]], "relaxed_in": "r²SCAN+rVV10", "starting_structure": "a calculated one from the Materials Project"}, "values": {"host_band_gap_eV": 2.96, "stable_charges": [0, -1], "further_charges_may_be_stable": true, "transition_levels": [{"charges": "0/-1", "above_valence_band_eV": 0.48, "below_conduction_band_eV": 2.48, "kind": "hole localised at the defect"}], "formation_energy_with_fermi_level_at_valence_band_top_eV": {"+1": 1.74, "0": 1.6, "-1": 2.08}, "formation_energy_with_fermi_level_in_mid_gap_eV": 0.6, "growth_for_these_energies": {"favours_the_defect": "most", "chemical_potentials_from_elements_at_0_K_eV": {"Li": -2.52, "Pb": -1.43}, "in_equilibrium_with": ["O₂ gas at 1000 K and 1 bar", "solid Li₄PbO₄ from the Materials Project"]}, "unpaired_electrons": {"0": 1, "-1": 0}}, "ground_state": {"method": "r²SCAN+rVV10", "program": "our DFT code", "energy_above_hull_meV_per_atom": 0, "magnetic_order": "none"}, "notes_on_the_results": {"notes": ["Aligned by the mean electrostatic potential, HSE06's valence-band top lies 0.39 eV below r²SCAN+rVV10's, and its conduction-band bottom 0.15 eV above r²SCAN+rVV10's, whose gap is 2.42 eV with the supercell's settings. These values leave out spin–orbit coupling, which narrows the ground state's gap by 0.12 eV. Unless it is said below, a deep level stays put while those edges move, so its depth changes by that edge's shift.", "At the level (0/−1) the hole is localised on and around one Pb (one with 4 O neighbours). Its energy is taken from the orbital that it empties, in the distorted cell with that orbital filled, since r²SCAN would spread it out, and moves with the valence-band top from r²SCAN to HSE06. In our tests holes that spread this far over their neighbours came out 0.2 to 0.3 eV too deep in a cell of the usual size. It isn't known whether the defect can turn positive, since no starting structure put a second hole into the first one's distortion.", "At a charge of −1, it has 4 O at 1.91 to 2.29 Å, where Pb had 4 O at 2.23 to 2.46 Å, and lies 0.7 Å off the site. At a charge of 0 the defect has the localised hole. 27% of its orbital is on one Pb, with 50% in all on three O nearby. The Pb's 4 bonds to O, of 2.24 to 2.52 Å, shorten by between 0.07 and 0.20 Å. The Pb moves 0.19 Å relative to those neighbours.", "At a charge of +1 it or the atoms near it can rearrange, but the best such structure that was found misses being stable by 0.14 eV where it comes nearest: it has 4 O at 1.86 to 2.37 Å, where Pb had 4 O at 2.23 to 2.46 Å, and lies 0.3 Å off the site, and one O atom has moved 1.2 Å off its site, and two O have formed a bond of 1.51 Å.", "The following capture's numbers are only for information, and aren't settled, since the carrier is loosely trapped, and in GaN such a one's emission came out 0.8 eV too low. At a charge of 0 the defect can capture an electron from the conduction-band bottom, which frees 2.48 eV. The atoms then move, by 4.5 amu^½ Å in mass-weighted distance, and give 0.69 eV to phonons, so the emission peaks at 1.78 eV. Of that relaxation, 0.23 eV is the correction for the cell's size, mostly for the ions' polarisation beyond it. The motion and its forces are only those within the cell. By the forces that set off that motion, the phonons' mean energy is 43 meV, and so the Huang–Rhys factor is 16. That makes the band 0.41 eV wide at half its height in the cold, and 0.49 eV at 300 K. The two states' parabolas cross 1.1 eV up, which is the classical barrier to capture without light. Any error in HSE06's gap passes into these energies.", "At a charge of +2, r²SCAN+rVV10's own state would be stable. It is left out, since this method can't put a further hole's energy on the same footing as the trapped first one's, so the defect may well turn positive.", "These further numbers aren't settled. A state at a charge of +2 isn't counted, since this method can't put a further, loosely held hole on the same footing as the trapped first one. If it is counted, then by r²SCAN+rVV10's own states, at +3, +2, +1, 0 and −1, without the trapped one, (+2/−1) lies 0.23 eV above the valence-band top.", "By this method a hole also traps itself in the perfect crystal, by perhaps 0.27 eV, so no more than the rest of its depth binds it to the defect.", "O₂ is taken as no richer than at 1000 K and 1 bar, and all else is at 0 K. With the Fermi level less than 0.87 eV below the conduction-band bottom its energy is below zero, so it would form until it had pushed the Fermi level back."]}, "run_times": {"this_property": ["Our DFT code, r²SCAN single point, 2 runs (8 atoms): 5 s (72 k-points) and 8 s (240 k-points) on 4 vCPUs (AMD EPYC 9R45).", "Our DFT code, r²SCAN single point with band energies, 4 runs (8 atoms): from 6 s (72 k-points, bands at 15 k-points) to 11 s (72 k-points, bands at 91 k-points) on 4 vCPUs, summing to 37 s.", "Our DFT code, r²SCAN single point with band energies (8 atoms, 72 k-points, bands at 49 k-points): 4 s on 16 vCPUs (AMD EPYC).", "Our DFT code, HSE06 single point with band energies (8 atoms, 64 k-points, bands at 5 k-points): 53 s on 16 vCPUs (AMD EPYC).", "Our DFT code, r²SCAN DFPT Γ-point phonons, permittivity and Born charges with their ground state (8 atoms, 96 k-points, further k-points of its own for the field's response): 1.8 min on 4 vCPUs (Intel Xeon Platinum 8375C).", "Our DFT code, r²SCAN DFPT Γ-point phonons with their ground state (8 atoms, 384 k-points): 72 s on 4 vCPUs (AMD EPYC 9R45).", "pydefect, finite-size charge corrections, 23 runs: 2 to 4 s each on 4 vCPUs, summing to 68 s.", "Its runs, timed or not, include those on the perfect crystal, and any on an element, but not those behind its hull of competing phases."]}}